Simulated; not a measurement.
{"formula": "Ag2TiTeO6", "space_group": "R3", "property": "electronic permittivity and Born charges", "method": {"name": "HSE06 perturbation theory, with the ions held, on the structure from r²SCAN", "program": "dft", "known_error": "In our tests of HSE06 on 19 crystals without moments, the electronic permittivity was typically 2% from the measured one, and at worst 35% too low."}, "notes": ["The indices and the reflectance, at normal incidence, hold well below the gap and above the vibrations, and the polarisability is by Clausius and Mossotti's relation. A single permittivity is a mean over directions, and the single index and the reflectance follow from the mean electronic permittivity. The principal indices are listed lowest first, and the birefringence is their spread.", "Tensors have x along a and y in the plane of a and b, and a Born tensor is that of the atom at its site's listed position, with a row for each direction of the field. An element's sites are numbered in the structure's order.", "The structure's stability wasn't tested in HSE06.", "The values leave out spin–orbit coupling.", "The remaining notes are on the crystal's structure and ground state.", "r²SCAN puts Cu's and Ag's filled d levels too high, so such a compound's gap is typically 0.8 to 1.5 eV too narrow, and can close."], "caution": "Some of these results are doubtful; see the notes after them.", "values": {"electronic_permittivity": 4.44, "refractive_index": 2.11, "principal_refractive_indices": [2.02, 2.15, 2.15], "birefringence": 0.131, "reflectance_below_the_gap": 0.127, "electronic_polarisability_Å3_per_formula_unit": 16.8, "electronic_permittivity_tensor": [[4.62, 0, 0], [0, 4.62, 0], [0, 0, 4.08]], "born_charges_e": [{"site": "Ag1", "mean": 1.45, "tensor": [[1.33, 0.03, 0], [-0.03, 1.33, 0], [0, 0, 1.7]]}, {"site": "Ag2", "mean": 1.46, "tensor": [[1.31, 0.01, 0], [-0.01, 1.31, 0], [0, 0, 1.74]]}, {"site": "Ti", "mean": 4.99, "tensor": [[5.74, -0.1, 0], [0.1, 5.74, 0], [0, 0, 3.48]]}, {"site": "Te", "mean": 5.05, "tensor": [[5.83, 0.01, 0], [-0.01, 5.83, 0], [0, 0, 3.49]]}, {"site": "O1", "mean": -2.07, "tensor": [[-2.45, -0.65, 0.05], [-0.74, -2.08, -0.46], [0.15, -0.38, -1.69]]}, {"site": "O2", "mean": -2.24, "tensor": [[-2.66, 0.94, -0.19], [0.99, -2.29, 0.55], [-0.04, 0.52, -1.78]]}]}, "structure": {"cell": {"a": 5.242, "c": 16.59}, "sites": [["Ag", "3a", 0, 0, 0], ["Ag", "3a", 0, 0, 0.2819], ["Ti", "3a", 0, 0, 0.4804], ["Te", "3a", 0, 0, 0.7997], ["O", "9b", 0.0032, 0.3928, 0.0721], ["O", "9b", 0.0588, 0.7121, 0.5368]], "relaxed_in": "r²SCAN", "starting_structure": "a calculated one, made by putting other elements into a structure from the Materials Project or the Crystallography Open Database and relaxing it with the learned potential PET-OMat"}, "ground_state": {"method": "r²SCAN", "program": "dft", "energy_above_hull_meV_per_atom": 0, "magnetic_order": "none"}, "notes_on_the_results": {"notes": ["Where the gap without exact exchange is narrow or closed, as it is here, HSE06's electronic permittivity can be far off."]}, "run_times": {"this_property": ["HSE06 single point (10 atoms, 81 k-points): 19 s on 16 vCPUs (AMD EPYC).", "HSE06 DFPT permittivity and Born charges with their ground state (10 atoms, 81 k-points, further k-points of its own for the field's response): 54 s on 16 vCPUs (AMD EPYC).", "Together these used 19 vCPU-minutes."]}}